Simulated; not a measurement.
{"formula": "CsLu5Se8", "space_group": "C2/m", "property": "refractive index and optical absorption", "method": {"name": "r²SCAN+rVV10 by independent particles, moved to HSE06's gap, without excitons, local fields, phonons or spin–orbit coupling", "program": "dft", "known_error": "In our tests on 54 crystals with direct gaps over 1.2 eV, it missed the refractive index measured below the gap by 3% on average, while Abbe numbers were about a quarter too high, and absorption near the edge was often only half the measured."}, "notes": ["The onsets share the error of HSE06's gap. In our tests on 150 semiconductors to which it gave 1 to 4 eV, HSE06 missed the measured gap by 0.3 eV on average, and was up to about 1 eV too narrow in ionic ones.", "Coordinates of k are in the reciprocal axes of the conventional cell.", "The remaining notes are on the crystal's structure and ground state.", "The gap in r²SCAN+rVV10 is typically 20 to 30% too narrow, by our tests."], "caution": "Some of these results are doubtful; see the notes after them.", "structure": {"cell": {"a": 20.547, "b": 4.019, "c": 9.859, "beta": 103.79}, "sites": [["Cs", "2a", 0, 0, 0], ["Lu", "2d", 0, 0.5, 0.5], ["Lu", "4i", 0.1564, 0, 0.4615], ["Lu", "4i", 0.2031, 0, 0.8439], ["Se", "4i", 0.0766, 0, 0.6558], ["Se", "4i", 0.2678, 0, 0.3477], ["Se", "4i", 0.3329, 0, 0.0019], ["Se", "4i", 0.4162, 0, 0.6863]], "relaxed_in": "r²SCAN+rVV10", "starting_structure": "a guess, made by putting other elements into a known structure and scaling its cell"}, "values": {"refractive_index_at_long_wavelengths": 2.45, "electronic_permittivity": 6.01, "refractive_index_at_589_nm": 2.62, "refractive_index_at_589_nm_by_polarisation": {"at 13° from c": 2.55, "at 27° from a": 2.63, "along b": 2.69}, "birefringence_at_long_wavelengths": 0.095, "birefringence_at_589_nm": 0.139, "abbe_number": null, "onset_of_direct_absorption_at_1_per_μm_eV": 2.79, "onset_above_band_gap_eV": 0.43, "onset_of_direct_absorption_at_10_per_μm_eV": 3.45, "direct_absorption_at_589_nm_per_μm": 0, "efficiency_of_an_ideal_solar_cell_0.5_μm_thick_by_direct_absorption_percent": 5.7}, "ground_state": {"method": "r²SCAN+rVV10", "program": "dft", "energy_above_hull_meV_per_atom": 4, "magnetic_order": "none"}, "notes_on_the_results": {"notes": ["Every transition is moved up by 0.47 eV, which makes the least direct gap 2.55 eV, as in HSE06. The band gap in HSE06 is 2.37 eV, and without phonons nothing is absorbed between the two.", "The transition across r²SCAN+rVV10's least direct gap, at a point near k = (0.22, 0, 0.02), is weak: its Kane energy 2|p|²/m is 0.03 eV, as a mean over polarisations. The first transition at that point whose mean Kane energy is 1 eV or more lies 0.97 eV higher.", "Some polarisation reaches 1 per μm at 2.74 eV, and at 3.24 eV all of them do, a spread of 0.50 eV. The first polarisation lies along b and the last at 25° from a, 90° apart. In between, the strongest absorption falls back to 1.8 per μm, at 3.02 eV.", "Up to 10 eV, the mean ε₂, smoothed by 0.1 eV, has peaks of 7.8 at 4.4 eV and 7.7 at 7.1 eV.", "The mean index rises by 0.1645 from 656 to 486 nm, for an Abbe number of 9.9, which doesn't count, since the crystal absorbs at or near those wavelengths.", "Sunlight (AM1.5G) offers 8.0 mA/cm² above the band gap of 2.37 eV, of which a film 500 nm thick on a mirror, with no reflection at its front, absorbs 3.0 by direct transitions. With only the radiative loss of a perfect absorber with that gap, a film's efficiency would be 5.7%.", "Spin–orbit coupling, which is left out, narrows the least direct gap by 0.14 eV, and may move the onsets by as much."]}, "run_times": {"this_property": ["HSE06 single point with band energies (14 atoms, 36 k-points, bands at 4 k-points): 50 s on 16 vCPUs (Intel Xeon).", "r²SCAN+rVV10 single point with independent-particle optics (14 atoms, 60 k-points, 227 bands, k·p interpolation between the k-points): 4.0 min on 4 vCPUs (Intel Xeon).", "r²SCAN+rVV10 single point with independent-particle optics (14 atoms, 60 k-points, 1 k-point for the optics, 51 empty bands): 2.0 min on 4 vCPUs (Intel Xeon).", "Together these used 37 vCPU-minutes."]}}